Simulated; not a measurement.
{"formula": "AuSn4", "space_group": "I4_1/a", "property": "phonon-limited electrical resistivity", "method": {"name": "An attempt at harmonic phonons and their coupling to the electrons by linear response in r²SCAN, without spin–orbit coupling", "program": "dft", "known_error": "In our tests, several metals that have been made had an imaginary phonon in PBEsol, and of the 48 that didn't, three had one in r²SCAN."}, "notes": ["The remaining notes are on the crystal's structure and ground state.", "r²SCAN puts grey tin, the reference for Sn, about 0.1 eV per atom too far below white tin, the metal (against the real difference in Mehl et al., arXiv:2010.07168). So a metal's formation energy can be about 0.1 eV too high for each Sn atom, as our fit to measured intermetallics also finds, with a wide scatter. That changes its energy above the hull only where elemental Sn is a competing phase."], "caution": "The crystal's structure or ground state is in some doubt; see the notes after the results.", "structure": {"origin_choice": 2, "cell": {"a": 6.309, "c": 13.118}, "sites": [["Au", "4a", 0, 0.25, 0.125], ["Sn", "16f", 0.186, 0.0258, 0.7171]], "relaxed_in": "r²SCAN", "starting_structure": "a calculated one from the Alexandria database"}, "values": {"resistivity_300K_microohm_cm": null}, "ground_state": {"method": "r²SCAN", "program": "dft", "energy_above_hull_meV_per_atom": 135, "magnetic_order": "none"}, "notes_on_the_results": {"notes": ["No value is given. In r²SCAN it has an imaginary harmonic phonon, of 2.9i meV at q = (0, 0, 1) in the reciprocal axes of the cell that is given. The crystal may distort, or be held by its atoms' own motion, or the functional may be wrong. A mode this small can also come from too few k-points. Over the two modes of that frequency, Sn has 91% of the atoms' mean square displacement. That displacement is 60% in the plane of a and b and 40% along c. Of the mean square motion between Sn and its nearest neighbours (Au and Sn), 2% is along the bonds and the rest across them. There were 2 runs, in which the phonons' mesh, the k-points and the Fermi surface's mesh stood for supercells of the following widths. At 13, 39 and 104 Å, a calculated phonon was imaginary, at 1.8i meV. At 18, 36 and 108 Å, a calculated phonon was imaginary, at 2.9i meV. For the linear response, the crystal was first relaxed again in r²SCAN, where its volume is 0.2% larger. Spin–orbit coupling is left out, which may matter with Au.", "The remaining notes are on the crystal's structure and ground state.", "Another structure of this formula, one from the Materials Project in space group Ccce, lies 48 meV per atom below the crystal."]}, "run_times": {"this_property": ["r²SCAN single point (10 atoms, 32 k-points): 7 s on 4 vCPUs (Intel Xeon).", "r²SCAN single point (10 atoms, 432 k-points): 8 s on 16 vCPUs (AMD EPYC).", "r²SCAN relaxation (10 atoms, 144 k-points, 8 steps): 16 s on 16 vCPUs (Intel Xeon).", "r²SCAN DFPT electron–phonon coupling with its ground state, Boltzmann resistivity and Eliashberg equations, completed despite an imaginary phonon (10 atoms, 243 k-points, 9-point q-mesh, 4,608-point fine k- and q-mesh): 1.8 h on 60 vCPUs (Intel Xeon).", "r²SCAN DFPT electron–phonon coupling with its ground state, Boltzmann resistivity and Eliashberg equations, stopped early after an imaginary phonon (10 atoms, 128 k-points, 16-point q-mesh): 4.6 min on 60 vCPUs (Intel Xeon).", "Together these used 112 vCPU-hours."]}}